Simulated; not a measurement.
{"formula": "Cs2LiLuCl6", "space_group": "Fm-3m", "property": "lattice thermal conductivity", "of": {"temperature_K": 600}, "method": {"name": "the phonons' Boltzmann equation with three-phonon, four-phonon and isotope scattering, and wave-like tunnelling between branches, on forces from r²SCAN+rVV10", "program": "The DFT code, phono3py 4.13 and FourPhonon 1.3, with our own scripts for the force constants", "known_error": "In our tests near 300 K, some in PBEsol, crystals that were too anharmonic for this method or had imaginary modes came out at 0.3 to 4 times the measured value."}, "notes": ["The crystal is taken as perfectly ordered, and any mixing of its elements on one kind of site, as in a solid solution, would usually lower the conductivity, and greatly if their masses differ widely.", "Wavevectors q are in the reciprocal axes of the conventional cell.", "The remaining notes are on the crystal's structure and ground state.", "The gap of a halide in r²SCAN+rVV10 is typically 25 to 35% too narrow, by our tests."], "caution": "Some of these results are doubtful; see the notes after them.", "structure": {"cell": {"a": 10.306}, "sites": [["Cs", "8c", 0.25, 0.25, 0.25], ["Li", "4a", 0, 0, 0], ["Lu", "4b", 0.5, 0.5, 0.5], ["Cl", "24e", 0.2502, 0, 0]], "relaxed_in": "r²SCAN+rVV10", "starting_structure": "a calculated one from the Materials Project"}, "values": {"conductivity_W_per_m_K": null}, "ground_state": {"method": "r²SCAN+rVV10", "program": "dft", "energy_above_hull_meV_per_atom": 0, "magnetic_order": "none"}, "notes_on_the_results": {"notes": ["The conductivity isn't settled, since in displacements as large as thermal motion's at 600 K the cubic forces are 35.0% of the harmonic ones, and we trust force constants of the lattice at rest only up to 30%. The fitted force constants give no imaginary phonon.", "Its phonons' widths are on average 22.9% of their frequencies, counting none as over 100%, where we trust this perturbation theory only up to 8%. Without four-phonon scattering, whose calculated rates are unsure once they are so high, the mean width would be 9.0%. The solution itself came to 0.45 W/(m K), as a mean over directions. That and the figures below may be far off, and count as no values. In our tests, crystals that were too anharmonic mostly came out at 0.4 to 0.9 times their measured conductivities, but CuI at 4 times. The force constants were fitted to the forces in 52 randomly displaced supercells, with Born charges found by perturbation theory with r²SCAN.", "The heat capacity is 1.50 MJ/(m³ K). In displacements as large as classical thermal motion's, the cubic forces are 35% of the harmonic ones. The strongest bonds set that figure, which says little of a loosely held atom. Over all the modes, most of which carry little heat, the phonons' widths are on average 22.9% of their frequencies, and would be 9.0% without four-phonon scattering. Four-phonon collisions make 27% of the scattering of those that carry the heat.", "Half of the heat is carried by phonons below 34 cm⁻¹, and nine tenths below 96, in a spectrum that reaches 297 and whose widest gap runs from 154 to 206. Half is carried by free paths of over 4.6 nm, in modes that hold 1.00% of the heat capacity. Half is carried by phonons that are faster than 1.7 km/s, and half by those that live longer than 2.4 ps. These medians follow whichever modes still carry the heat, so more scattering can raise them.", "By frequency, in steps of 20 cm⁻¹ from zero, the shares of the heat are 12, 50, 15, 7, 6, 1, 2 and 1%, with 4% above 160. By branch, counted from the lowest at each wavevector, the first 6 carry 23, 24, 29, 0, 0 and 1%, and the other 24 together 22%.", "These are the 8 modes with the largest shares of the heat on this mesh of 729 wavevectors, each with its number of equivalent wavevectors, its frequency, speed and lifetime, and their joint share: branch 3 at q = (1/9, 1/9, 1/9), ×8, 22 cm⁻¹, 3.4 km/s, 7.2 ps, 8.8%; branch 3 at q = (2/9, 0, 0), ×6, 23 cm⁻¹, 3.0 km/s, 8.9 ps, 6.2%; branch 3 at q = (1/3, 1/9, 1/9), ×24, 38 cm⁻¹, 2.8 km/s, 2.5 ps, 4.4%; branch 1 at q = (1/3, 1/9, 1/9), ×24, 22 cm⁻¹, 1.9 km/s, 5.1 ps, 4.0%; branch 2 at q = (1/3, 1/9, 1/9), ×24, 23 cm⁻¹, 1.8 km/s, 4.2 ps, 3.1%; branch 3 at q = (2/9, 2/9, 0), ×12, 34 cm⁻¹, 2.9 km/s, 2.7 ps, 2.9%; branch 2 at q = (2/9, 0, 0), ×6, 15 cm⁻¹, 2.0 km/s, 9.0 ps, 2.7%; branch 1 at q = (2/9, 0, 0), ×6, 15 cm⁻¹, 2.0 km/s, 9.0 ps, 2.7%. The modes nearest Γ also stand for the longer waves that the mesh misses, so their shares, and those of the lowest frequencies, depend on the mesh. The four-phonon rates are sampled at random, so the lifetime and share of a mode that is scattered mostly that way can be far off.", "It would be 28% higher without four-phonon scattering, the same with one isotope of each element, and 1% lower by relaxation times, which treat every collision as resisting the flow. Tunnelling between modes gives 37% of it, or 0.17 W/(m K), which is left out of the shares of the heat above. Our own correction for the longest sound waves, which phono3py's mesh samples poorly, gives 8% of the conductivity. In grains of 100 nm, whose walls scatter every phonon, it is 0.43 W/(m K), or 96% as much. That includes 0.17 W/(m K) of tunnelling, which was calculated again with the walls' scattering added to the modes' widths. Of the heat in those grains, tunnelling aside, half is carried below 35 cm⁻¹ and nine tenths below 101, and the lowest three branches carry 74%. Tunnelling isn't calculated again for the mean values without four-phonon scattering and with one isotope of each element, but is held at 0.17 W/(m K).", "By the fitted force constants, the lowest optical mode at Γ is 57 cm⁻¹, with 98% of its kinetic energy on Cs; and the lowest mode of the waves that double the cell, at L, is 38 cm⁻¹, moving the atoms mostly across the wavevector, with 49% of its kinetic energy on Cs, 26% on Lu and 25% on Cl. Under 40 cm⁻¹ the fit can be off by tens of cm⁻¹, and can hide a weak instability. A mode can be low because its atoms are heavy, so these shares needn't show which atom is held most loosely.", "At 600 K its phonons are strongly damped. Heat then also shifts their frequencies, which is left out, and can change the value by a third or more.", "A separate calculation of its harmonic spectrum, by frozen waves, found no imaginary mode at its own wavevectors."]}, "run_times": {"this_property": ["Drawing of randomly displaced supercells: 1 s on 4 vCPUs (Intel Xeon).", "r²SCAN+rVV10 single point, 30 runs: from 14 s (40 atoms, 2 k-points) to 29 s (50 atoms, 2 k-points) on 4 vCPUs (AMD EPYC), summing to 9.1 min.", "r²SCAN+rVV10 single point, 26 runs: from 8 s (30 atoms, 9 k-points) to 18 s (50 atoms, 2×2×2 k-mesh) on 16 vCPUs, summing to 5.2 min.", "r²SCAN DFPT permittivity and Born charges with their ground state (10 atoms, 4×4×4 k-mesh, further k-points of its own for the field's response): 21 s on 4 vCPUs (AMD EPYC).", "phono3py and FourPhonon, phonon Boltzmann transport with three-phonon scattering and randomly sampled four-phonon processes, after a fit of force constants to given forces (10 atoms, 729 three-phonon q-points): 53 s on 16 vCPUs (AMD EPYC).", "Together these used 2.2 vCPU-hours."]}}